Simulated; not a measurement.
{"formula": "Mg4ZrN4", "space_group": "P-1", "property": "point defect", "of": {"defect": "N vacancy", "site": ["N", "2i", 0.0219, 0.3168, 0.8826]}, "method": {"name": "DD-RSH-CAM supercell at one k-point, with the atoms held where r²SCAN left them after a search in PBEsol, and corrected for its size", "program": "VASP 6.6.1, with our DFT code for the band gap and the permittivities, and pydefect 0.10.1 for the correction", "known_error": "Seven anion vacancies' levels were 0.2 eV from measured ones on average."}, "notes": ["VASP then ran DD-RSH-CAM on three of the defect's structures and on the perfect cell, with the atoms held. Those are the states that were stable in r²SCAN or might become so, and the hybrid hasn't tested any other charge. The valence-band top is the perfect cell's highest level, moved by r²SCAN's step from its k-point to the true top, and the gap of 2.9 eV is DD-RSH-CAM's by our DFT code. DD-RSH-CAM's share of exact exchange falls from 100% at short range to 18% at long range, which is the inverse of the crystal's electronic permittivity, and is half way between at 0.4 Å. Where a band edge is made of d levels whose shell isn't full, DD-RSH-CAM's gap can be far too wide: by 1 to 3 eV in the monoxides from MnO to NiO (Liu et al., 2020, J. Phys.: Condens. Matter 32, 015502). In our tests it is 0.7 eV too wide in TiO₂, whose shell is empty, and in LiCoO₂, whose cobalt has no moment, it is 6.5 eV where HSE06 gives 4.2.", "The remaining notes are on the crystal's structure and ground state.", "The gap in r²SCAN is typically 20 to 30% too narrow, by our tests."], "caution": "Some of these results are doubtful; see the notes after them.", "structure": {"cell": {"a": 5.596, "b": 5.639, "c": 8.385, "alpha": 70.53, "beta": 81.18, "gamma": 67.37}, "sites": [["Mg", "2i", 0.2175, 0.3341, 0.2824], ["Mg", "2i", 0.2402, 0.5535, 0.9287], ["Mg", "2i", 0.2445, 0.9963, 0.0808], ["Mg", "2i", 0.2572, 0.7359, 0.5003], ["Zr", "2i", 0.2306, 0.1092, 0.7172], ["N", "2i", 0.0056, 0.0846, 0.3043], ["N", "2i", 0.0219, 0.3168, 0.8826], ["N", "2i", 0.3465, 0.3388, 0.4947], ["N", "2i", 0.4952, 0.8009, 0.8993]], "relaxed_in": "r²SCAN", "starting_structure": "a calculated one from the Materials Project"}, "values": {"host_band_gap_eV": 2.85, "stable_charges": [3, 2, 1, 0], "further_charges_may_be_stable": true, "transition_levels": [{"charges": "+3/+2", "above_valence_band_eV": 1.49, "below_conduction_band_eV": 1.37}, {"charges": "+2/+1", "above_valence_band_eV": 1.54, "below_conduction_band_eV": 1.32}, {"charges": "+1/0", "above_valence_band_eV": 2.83, "below_conduction_band_eV": 0.03, "kind": "shallow donor"}]}, "ground_state": {"method": "r²SCAN", "program": "our DFT code", "energy_above_hull_meV_per_atom": 115, "magnetic_order": "none"}, "notes_on_the_results": {"notes": ["Charges from +3 to +1 were calculated, in a supercell of 72 atoms whose images lie 10.4 Å apart. There, at one mean-value k-point, away from Γ, VASP relaxed eight defect structures with PBEsol, and then, with r²SCAN, the best at each charge that the defect held. A relaxation stops, often at its first step in the second functional, once it is predicted to gain under 4 meV more in the first or 8 meV in the second, and that gain is counted. One that runs out of steps may have up to 50 meV left. The size correction (after Kumagai and Oba) uses a static permittivity of 12.3 to 16.7 by axis. Of three sites it is on the one that is lowest at a charge of +3, by 0.06 and 0.90 eV in PBEsol. Its other charges were started only there, and on another site its levels may differ. Of the four sites that N has, only three were calculated.", "As the Fermi level rises through the gap, the defect's charge seems to go from +3 to +2, then +1, then 0. (+3/+2) lies 1.49 eV above the valence-band top and 1.37 eV below the conduction-band bottom. (+2/+1) lies 1.54 eV above the valence-band top and 1.32 eV below the conduction-band bottom. (+1/0) is shallow: no supercell had that charge, and a hydrogen-like model with a calculated band mass of 0.38 free-electron masses binds it by roughly 0.026 eV. No negative state was found to be stable in the gap.", "Counting from the valence-band top, the study from r²SCAN's energies, in HSE06's gap of 2.4 eV, has (+3/+2) at 1.14 eV; (+2/+1) at 1.26 eV; (+1/0) shallow, about 0.026 eV from the conduction-band bottom by a hydrogen-like model. That puts (+3/+2) 1.27 eV and (+2/+1) 1.15 eV below HSE06's conduction-band bottom.", "At a charge of +3, its nearest Zr (at first 2.05 Å away) moves about 0.85 Å outwards, and its 4 nearest Mg (at first 2.08 to 2.27 Å away) move about 0.25 Å outwards. At a charge of +2, with one unpaired electron, its nearest Zr (at first 2.05 Å away) moves about 0.7 Å outwards, and its 4 nearest Mg (at first 2.08 to 2.27 Å away) move about 0.1 Å outwards. At a charge of +1, its nearest Zr (at first 2.05 Å away) moves by under 0.05 Å on average, and its 4 nearest Mg (at first 2.08 to 2.27 Å away) move about 0.1 Å outwards.", "No run was made at a charge of 0, so a deeper state there isn't ruled out. No run was made at a negative charge, since the search stops where PBEsol shows no level of the defect's own for more electrons, so such a state isn't ruled out. No search was made for a distortion that traps its electron on the host's atoms, and one so light is taken to stay free.", "The study in r²SCAN has these doubts, which the hybrid hasn't tested. A separate search, for the crystal's doping limits, found this defect lower, with a formation energy at the valence-band top of −2.83 eV at a charge of +2 and −1.50 eV at +1, though perhaps on another site. So a stable charge or a level may be missing or wrong here.", "A shallow level's depth isn't the hybrid's own, since the model takes its mass and permittivity from the study in r²SCAN. The charge +2 is stable by only 0.03 eV, which is within this method's error, so it may not be stable at all."]}, "run_times": {"this_property": ["Our DFT code, r²SCAN DFPT permittivity and Born charges with their ground state (18 atoms, 75 k-points, further k-points of its own for the field's response): 48 s on 16 vCPUs (AMD EPYC).", "Our DFT code, RPA@r²SCAN dielectric matrix at one q-point with its ground state (18 atoms, 4 k-points, 960 empty bands, 150 eV screening cutoff): 29 s on 16 vCPUs (AMD EPYC).", "Our DFT code, DD-RSH-CAM single point (18 atoms, 48 k-points): 2.0 min on 16 vCPUs (AMD EPYC).", "Our DFT code, DD-RSH-CAM's screened stand-in single point with band energies (18 atoms, 48 k-points, bands at 2 k-points): 92 s on 16 vCPUs (AMD EPYC).", "Our DFT code, r²SCAN single point (18 atoms, 48 k-points): 8 s on 4 vCPUs (AMD EPYC 9R45).", "Our DFT code, HSE06 single point with band energies (18 atoms, 48 k-points, bands at 2 k-points): 1.9 min on 16 vCPUs (AMD EPYC).", "Our DFT code, r²SCAN single point with band energies (18 atoms, 90 k-points, bands at 4 k-points): 8 s on 16 vCPUs (AMD EPYC).", "Our DFT code, r²SCAN DFPT Γ-point phonons, permittivity and Born charges with their ground state (18 atoms, 75 k-points, further k-points of its own for the field's response): 71 s on 16 vCPUs (AMD EPYC).", "pydefect, finite-size charge corrections, 14 runs: 2 to 3 s each on 4 vCPUs, summing to 35 s.", "Its runs, timed or not, include those on the perfect crystal, and the semilocal search for the defect's structures."]}}